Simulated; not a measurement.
{"formula": "Sm2CF2", "space_group": "P-3m1", "property": "electric field gradients and quadrupole couplings", "method": {"name": "r²SCAN", "program": "our DFT code", "known_error": "In our tests on 74 crystals, 83 quadrupole couplings of various elements lay typically 10% from the measured ones, and within 25% four times in five, though small ones can be far off."}, "notes": ["The gradients are for atoms at rest. Vzz is the tensor's principal value of largest size.", "The remaining notes are on the crystal's structure and ground state.", "Sm is calculated as trivalent, with its 4f electrons held in the core, so their moment and levels are left out. Its PAW file is pslibrary's, regenerated with an added f projector that was set by agreement with VASP.", "Sm's empty 4f level may really lie below the conduction band, and narrow the gap. Sm is really divalent in salts such as its diiodide, but is held trivalent here. So this crystal may really lie above a mixture that holds Sm²⁺.", "The gap in r²SCAN is typically 20 to 30% too narrow, by our tests."], "structure": {"cell": {"a": 3.772, "c": 6.467}, "sites": [["Sm", "2d", "1/3", "2/3", 0.2173], ["C", "1a", 0, 0, 0], ["F", "2d", "1/3", "2/3", 0.6107]], "relaxed_in": "r²SCAN", "starting_structure": "a calculated one from the Open Quantum Materials Database"}, "values": {"sites": {"Sm": {"Vzz_1e21_V_per_m2": null}, "C": {"Vzz_1e21_V_per_m2": -0.041, "asymmetry": 0.0, "Vzz_axis": "along c"}, "F": {"Vzz_1e21_V_per_m2": 0.38, "asymmetry": 0.0}}}, "ground_state": {"method": "r²SCAN", "program": "our DFT code", "energy_above_hull_meV_per_atom": 0, "magnetic_order_without_4f_moments": "none"}, "notes_on_the_results": {"notes": ["In 10²¹ V/m², Vzz comes out as +2.87 (asymmetry 0.00) at Sm. That isn't given as a value, since the 4f electrons are frozen as a round shell, which leaves out their own gradient.", "By Löwdin's projections, C's p orbital along the axis of Vzz holds 1.21 electrons, and the two across it 1.17 each on average. These counts move charge from anions to cations, so they compare only between sites with like neighbours, and to about 0.03 electron. In our tests an imbalance of under 0.2 electron followed the gradient poorly."]}, "run_times": {"this_property": ["Our DFT code, r²SCAN single point with electric field gradients (5 atoms, 576 k-points): 8 s on 4 vCPUs (Intel Xeon).", "Our DFT code, r²SCAN single point (5 atoms, 576 k-points): 12 s on 4 vCPUs (Intel Xeon).", "Together these used 80 vCPU-seconds."]}}